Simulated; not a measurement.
{"formula": "MgCo2NiC", "space_group": "P4/mmm", "property": "plasma frequency and Fermi velocity", "method": {"name": "r²SCAN", "program": "The DFT code and BoltzTraP2 26.3.1", "known_error": "In our tests on 28 metals, its plasma frequencies missed the measured ones by 13% in the median and were mostly too high, most of all in the magnets Fe and FeSn, at 1.7 and 2.6 times the measured."}, "notes": ["BoltzTraP2 interpolated the bands from 1458 irreducible k-points. The sums over the Fermi surface are at 300 K, without spin–orbit coupling. The plasma frequency is Drude's, unscreened. All electrons are taken to have one mean free path λ, which isn't calculated. Correlations that make electrons heavier are left out.", "These are the figures of the magnetic order that is given, and can change much with that order.", "The remaining notes are on the crystal's structure and ground state.", "r²SCAN puts the magnetic metals Cr, Fe and Co too low in energy beside many of their compounds, so one that has been made can seem unstable, most of all where that element is among its competing phases.", "r²SCAN can give a metal moments that are too large, or that the real one lacks, and can choose the wrong order."], "caution": "Some of these results are doubtful; see the notes after them.", "values": {"plasma_frequency_eV": 1.48, "rms_fermi_velocity_1e5_m_per_s": 2.36, "resistivity_times_mean_free_path_1e-16_ohm_m2": 79.3, "lowest_plasma_frequency_eV": 1.44, "highest_plasma_frequency_eV": 1.5, "resistivity_times_mean_free_path_along_best_axis_1e-16_ohm_m2": 66.6, "resistivity_times_mean_free_path_along_worst_axis_1e-16_ohm_m2": 128}, "structure": {"cell": {"a": 3.786, "c": 3.8}, "sites": [["Mg", "1a", 0, 0, 0], ["Co", "2e", 0, 0.5, 0.5], ["Ni", "1c", 0.5, 0.5, 0], ["C", "1d", 0.5, 0.5, 0.5]], "relaxed_in": "r²SCAN", "starting_structure": "a calculated one from the Alexandria database"}, "ground_state": {"method": "r²SCAN", "program": "dft", "energy_above_hull_meV_per_atom": 37, "magnetic_order": "antiferromagnetic"}, "notes_on_the_results": {"notes": ["The plasma frequency is 1.50 eV in the ab plane and 1.44 along c, with a root mean square of 1.48. On their own k-mesh, these sums have 0.16 states per eV and atom at the Fermi level.", "The resistivity times λ is 66.6 × 10⁻¹⁶ Ω m² in the ab plane and 128 along c, with a harmonic mean of 79.3.", "In this method it has few carriers, whose number rests on a slight overlap of the bands, so these figures are only rough."]}, "run_times": {"this_property": ["r²SCAN single point with band energies, 6 runs (5 atoms, 1,458 k-points, spin-polarised): from 7 s (bands at 225 k-points) to 14 s (bands at 320 k-points) on 16 vCPUs, summing to 72 s.", "BoltzTraP2, band interpolation and Boltzmann transport, 3 runs (5 atoms, 8 bands): from 6 s (225 irreducible k-points) to 17 s (1,458 irreducible k-points) on 4 vCPUs (AMD EPYC), summing to 31 s.", "Together these used 21 vCPU-minutes."]}}